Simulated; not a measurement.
{"formula": "Mg3(BO3)2", "space_group": "Pnnm", "property": "relaxed structure and ground state", "method": {"name": "r²SCAN", "program": "dft", "in_general": "The crystal is relaxed with density functional theory in a plane-wave PAW code, using r²SCAN, a meta-GGA functional, with spin. DFT starts from a learned potential's guess (PET-MAD or PET-OMat) where that lies near the starting structure, and from the starting structure too where the guess goes far. A few collinear magnetic orders are tried wherever a moment survives, and the relaxation keeps the starting symmetry unless such an order lowers it. All this is at 0 K, for perfectly ordered crystals, without zero-point energy, spin–orbit coupling, a Hubbard U or long-range dispersion forces."}, "values": {"volume_Å3_per_atom": 9.27, "density_g_per_cm3": 3.1, "formation_energy_eV_per_atom": -2.884, "cohesive_energy_eV_per_atom": 6.03, "band_gap_eV": 6.19, "least_direct_gap_eV": 6.52, "magnetic_order": "none"}, "structure": {"cell": {"a": 4.499, "b": 5.39, "c": 8.411}, "sites": [["Mg", "2a", 0, 0, 0], ["Mg", "4f", 0, 0.5, 0.1867], ["B", "4g", 0.4539, 0.2555, 0], ["O", "4g", 0.2508, 0.6793, 0], ["O", "8h", 0.2019, 0.7044, 0.3609]], "relaxed_in": "r²SCAN", "starting_structure": "a measured one from the Crystallography Open Database", "before_relaxation": {"space_group": "Pnnm", "cell": {"a": 4.497, "b": 5.398, "c": 8.416}, "sites": [["Mg", "2a", 0, 0, 0], ["Mg", "4f", 0, 0.5, 0.1872], ["B", "4g", 0.4547, 0.2546, 0], ["O", "4g", 0.2502, 0.6778, 0], ["O", "8h", 0.2029, 0.7045, 0.3613]]}}, "measured": ["Measured at an unlisted temperature: a = 4.497 Å, b = 5.398 Å and c = 8.416 Å (Zeitschrift für Kristallographie 166, 129, 1984; COD 9011448). The relaxed volume is 0.2% smaller. In the measured cell, the relaxed fractional coordinates put every atom within 0.01 Å of its measured place."], "notes_on_the_results": {"notes": ["Relaxed Mg₃(BO₃)₂: space group Pnnm, 22 atoms in the primitive cell, 9.27 Å³ per atom, 3.10 g/cm³", "Neighbours: Mg1 has 6 O (2 at 2.06 and 4 at 2.09 Å) [MgO₆ octahedron, angles 68 to 112°]. Mg2 has 6 O (2 at 2.05, 2 at 2.12 and 2 at 2.16 Å) [MgO₆ octahedron, angles 82 to 105°]. B has 3 O (1 at 1.37 and 2 at 1.39 Å). O1 has 1 B at 1.37 Å and 3 Mg (1 at 2.06 and 2 at 2.16 Å). O2 has 1 B at 1.39 Å and 3 Mg (1 at 2.05, 1 at 2.09 and 1 at 2.12 Å). The shortest Mg–Mg distance is 3.12 Å.", "Formation energy: −2.884 eV per atom, from hcp Mg (space group P6_3/mmc), α-rhombohedral B (space group R-3m) and O₂ molecules.", "Magnetism: no moments survive from a start with parallel spins.", "Band gap (r²SCAN): 6.19 eV, indirect, from a point near k = (0.43, 0, 0) to Γ. The least direct gap is 6.52 eV, at Γ. Here k is in the reciprocal axes of the conventional cell."]}, "run_times": {"this_calculation": ["The learned potential PET-MAD, first guess at the structure, which DFT may not use (22 atoms): 10 s on 4 vCPUs (Intel Xeon).", "r²SCAN single point, 2 runs (22 atoms): 6 s (48 k-points, spin-polarised) and 15 s (180 k-points) on 4 vCPUs (AMD EPYC).", "r²SCAN relaxation (22 atoms, 48 k-points, 6 steps): 8 s on 4 vCPUs (AMD EPYC 9R45).", "r²SCAN single point with band energies, 2 runs (22 atoms, 48 k-points): 7 s (bands at 16 k-points) and 50 s (bands at 86 k-points) on 4 vCPUs.", "Together these used 6.4 vCPU-minutes."]}}